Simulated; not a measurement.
{"formula": "Ba2ZnSc(BO3)3", "space_group": "P-1", "property": "lattice thermal conductivity", "of": {"temperature_K": 600}, "method": {"name": "the phonons' Boltzmann equation with three-phonon, four-phonon and isotope scattering, and wave-like tunnelling between branches, on forces from r²SCAN", "program": "The DFT code, phono3py 4.13 and FourPhonon 1.3, with our own scripts for the force constants", "known_error": "In our test of r²SCAN near 300 K on 7 crystals with such strongly damped phonons, it was typically a factor of 1.4 from the measured value, and mostly too low."}, "notes": ["The crystal is taken as perfectly ordered, and any mixing of its elements on one kind of site, as in a solid solution, would usually lower the conductivity, and greatly if their masses differ widely.", "The conductivity is a mean over directions, for the perfect lattice as it is at 0 K, whether or not that survives to this temperature.", "The force constants were fitted to the forces in 142 randomly displaced supercells, with Born charges found by perturbation theory with r²SCAN.", "The strongest bonds set the cubic forces' share, which says little of a loosely held atom.", "The carriers' medians are weighted by the heat that each mode carries, and that of the free path needn't be the product of the other two. These medians follow whichever modes still carry the heat, so more scattering can raise them.", "Branches are counted from the lowest at each wavevector.", "The phonons' mesh has 175 wavevectors, and a listed mode's share of the heat is that of all its equivalent wavevectors together. The modes nearest Γ also stand for the longer waves that the mesh misses, so their shares, and those of the lowest frequencies, depend on the mesh. The four-phonon rates are sampled at random, so the lifetime and share of a mode that is scattered mostly that way can be far off.", "Tunnelling between branches is in the conductivity, and is left out of the shares of the heat and of the medians.", "An element's sites are numbered in the order in which the structure lists them.", "Wavevectors q are in the reciprocal axes of the conventional cell.", "The remaining notes are on the crystal's structure and ground state.", "The gap in r²SCAN is typically 20 to 30% too narrow, by our tests."], "caution": "Some of these results are doubtful; see the notes after them.", "values": {"conductivity_W_per_m_K": 1.4, "conductivity_by_axis_W_per_m_K": {"a": 1.2, "b": 1.4, "c": 1.5}, "principal_conductivities_W_per_m_K": [1.1, 1.5, 1.8], "isotopically_pure_conductivity_W_per_m_K": 1.5, "conductivity_in_100_nm_grains_W_per_m_K": 1.2, "conductivity_by_axis_within_one_100_nm_grain_W_per_m_K": {"a": 1.1, "b": 1.2, "c": 1.3}, "frequency_below_which_heat_is_carried_in_100_nm_grains_cm-1": {"50%": 47, "90%": 216}, "percent_of_heat_by_the_lowest_three_branches_in_100_nm_grains": 75, "lattice_thermal_diffusivity_mm2_per_s": 0.52, "isochoric_heat_capacity_MJ_per_m3_K": 2.75, "heat_carriers": {"median_free_path_nm": 21, "median_speed_km_per_s": 2.7, "median_lifetime_ps": 5.8, "percent_of_heat_capacity_that_carries_half_the_heat": 0.26}, "frequency_below_which_heat_is_carried_cm-1": {"50%": 45, "90%": 167}, "percent_of_heat_by_frequency_cm-1": {"0 to 50": 63, "50 to 100": 23, "100 to 150": 3, "150 to 200": 2, "200 to 250": 2, "250 to 300": 2, "300 to 350": 1, "over 350": 4}, "percent_of_heat_by_branch": {"1": 28, "2": 30, "3": 22, "4": 1, "5": 1, "6": 1, "7 to 96": 16}, "modes_that_carry_the_most_heat": [{"branch": 3, "at": "q = (1/7, 0, 0)", "equivalent_wavevectors": 2, "frequency_cm-1": 46, "speed_km_per_s": 5.7, "lifetime_ps": 7.7, "percent_of_heat": 5.1}, {"branch": 3, "at": "q = (0, 1/5, 0)", "equivalent_wavevectors": 2, "frequency_cm-1": 52, "speed_km_per_s": 5.4, "lifetime_ps": 5.9, "percent_of_heat": 3.8}, {"branch": 2, "at": "q = (0, 1/5, 0)", "equivalent_wavevectors": 2, "frequency_cm-1": 33, "speed_km_per_s": 3.5, "lifetime_ps": 12, "percent_of_heat": 3.3}, {"branch": 2, "at": "q = (0, 1/5, −1/5)", "equivalent_wavevectors": 2, "frequency_cm-1": 30, "speed_km_per_s": 3.7, "lifetime_ps": 10, "percent_of_heat": 3.2}, {"branch": 3, "at": "q = (0, 1/5, −1/5)", "equivalent_wavevectors": 2, "frequency_cm-1": 49, "speed_km_per_s": 4.9, "lifetime_ps": 5.8, "percent_of_heat": 3.2}, {"branch": 2, "at": "q = (1/7, 0, 0)", "equivalent_wavevectors": 2, "frequency_cm-1": 28, "speed_km_per_s": 3.4, "lifetime_ps": 13, "percent_of_heat": 3.2}, {"branch": 3, "at": "q = (0, 0, 1/5)", "equivalent_wavevectors": 2, "frequency_cm-1": 54, "speed_km_per_s": 5.1, "lifetime_ps": 5.3, "percent_of_heat": 2.9}, {"branch": 2, "at": "q = (1/7, 0, −1/5)", "equivalent_wavevectors": 2, "frequency_cm-1": 32, "speed_km_per_s": 3.5, "lifetime_ps": 11, "percent_of_heat": 2.9}], "heat_capacity_weighted_anharmonic_linewidth_percent_of_frequency": 5.3, "cubic_forces_at_classical_thermal_displacements_percent_of_harmonic": 20, "four_phonon_percent_of_heat_carrying_phonons_scattering": 16, "tunnelling_percent_of_conductivity": 34}, "structure": {"cell": {"a": 6.434, "b": 8.354, "c": 9.123, "alpha": 112.25, "beta": 103.51, "gamma": 102.35}, "sites": [["Ba", "2i", 0.0511, 0.3689, 0.2645], ["Ba", "2i", 0.2411, 0.9076, 0.2971], ["Zn", "2i", 0.4047, 0.2171, 0.0263], ["Sc", "2i", 0.3172, 0.3277, 0.6549], ["B", "2i", 0.1672, 0.9683, 0.6762], ["B", "2i", 0.2763, 0.521, 0.9852], ["B", "2i", 0.4477, 0.6885, 0.62], ["O", "2i", 0.0137, 0.1767, 0.4548], ["O", "2i", 0.1426, 0.3802, 0.8277], ["O", "2i", 0.1705, 0.0058, 0.8376], ["O", "2i", 0.2776, 0.548, 0.6088], ["O", "2i", 0.3091, 0.6998, 0.0104], ["O", "2i", 0.3273, 0.0759, 0.6454], ["O", "2i", 0.3716, 0.4823, 0.1155], ["O", "2i", 0.3857, 0.1902, 0.2266], ["O", "2i", 0.4559, 0.7055, 0.4767]], "relaxed_in": "r²SCAN", "starting_structure": "a calculated one from the Open Quantum Materials Database"}, "ground_state": {"method": "r²SCAN", "program": "dft", "energy_above_hull_meV_per_atom": 0, "magnetic_order": "none"}, "notes_on_the_results": {"notes": ["The direction of the lowest principal value lies 30° from a.", "The conductivity would be 13% higher without four-phonon scattering, and unchanged in the relaxation-time approximation.", "Our own correction for the longest sound waves, which phono3py's mesh samples poorly, gives 15% of the conductivity.", "The grains' walls are taken to scatter every phonon. The conductivity in grains includes 0.49 W/(m K) of tunnelling, which was calculated again with the walls' scattering added to the modes' widths. The values by axis within one grain include tunnelling.", "Tunnelling isn't calculated again for the mean values without four-phonon scattering and with one isotope of each element, but is held at 0.49 W/(m K).", "By the fitted force constants, the lowest optical mode at Γ is 64 cm⁻¹, with 90% of its kinetic energy on Ba (53% on Ba2 and 37% on Ba1); and the lowest mode of the waves that double the cell, at q = (0, 0, 1/2), is 44 cm⁻¹, with 76% of its kinetic energy on Ba (42% on Ba2 and 34% on Ba1) and 15% on O. A mode can be low because its atoms are heavy, so these shares needn't show which atom is held most loosely.", "At 600 K its phonons are strongly damped. Heat then also shifts their frequencies, which is left out, and can change the value by a third or more.", "A separate calculation of its harmonic spectrum, by frozen waves, found no imaginary mode at its own wavevectors."]}, "run_times": {"this_property": ["Drawing of randomly displaced supercells: 7 s on 4 vCPUs (AMD EPYC).", "r²SCAN single point, 146 runs: from 11 s (96 atoms, 4 k-points) to 70 s (160 atoms, 4 k-points) on 16 vCPUs, summing to 64 min.", "r²SCAN DFPT permittivity and Born charges with their ground state (32 atoms, 36 k-points, further k-points of its own for the field's response): 36 s on 16 vCPUs (Intel Xeon).", "phono3py and FourPhonon, phonon Boltzmann transport with three-phonon scattering and randomly sampled four-phonon processes, after a fit of force constants to given forces (32 atoms, 175 three-phonon q-points): 34 min on 32 vCPUs (AMD EPYC).", "Together these used 35 vCPU-hours."]}}